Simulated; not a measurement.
{"formula": "La4AgZn3", "space_group": "P4/mmm", "property": "relaxed structure and formation energy", "method": {"name": "r²SCAN", "program": "dft", "known_error": "On alloys and other crystals with few anions or none in our tests, it missed measured formation enthalpies by 0.05 eV per atom and volumes by 1.5% on average. Its competing phases and elements may have used any of our builds. Put on one zero, their energies agreed within 0.13 meV per atom in nine of ten, but about one magnetic run in fifty ended in another state."}, "notes": ["A learned potential took the relaxation's first steps, and DFT finished it. No distortion of lower symmetry was looked for, except any that an order of spins or orbitals brings, so the crystal may be unstable against one.", "The hull is built from a list of measured and predicted phases of these elements, in the same method. Most of those were relaxed by a learned potential and then loosely by DFT, which in a few left the potential's cell as it was.", "In our tests the cohesive energies of 22 transition metals missed by 0.4 eV per atom on average, and a compound carries its elements' errors in proportion.", "The states at the Fermi level are averaged over about 0.1 eV.", "A label such as La1 counts that element's sites, in the structure's order.", "The formation energy is relative to double hcp La, fcc Ag and hcp Zn.", "Our list of phases has no other structure of this formula, so none was compared."], "caution": "Some of these results are doubtful; see the notes after them.", "structure": {"cell": {"a": 3.77, "c": 15.061}, "sites": [["La", "2g", 0, 0, 0.1306], ["La", "2g", 0, 0, 0.3764], ["Ag", "1c", 0.5, 0.5, 0], ["Zn", "1d", 0.5, 0.5, 0.5], ["Zn", "2h", 0.5, 0.5, 0.2537]], "relaxed_in": "r²SCAN", "before_relaxation": {"source": "a calculated one from the Alexandria database", "space_group": "P4/mmm", "cell": {"a": 3.79, "c": 15.045}, "sites": [["La", "2g", 0, 0, 0.1314], ["La", "2g", 0, 0, 0.3749], ["Ag", "1c", 0.5, 0.5, 0], ["Zn", "1d", 0.5, 0.5, 0.5], ["Zn", "2h", 0.5, 0.5, 0.2544]]}}, "values": {"formation_energy_eV_per_atom": -0.316, "energy_above_hull_meV_per_atom": 0, "cohesive_energy_eV_per_atom": 3.19, "band_gap_eV": 0.0, "states_at_fermi_level_per_eV_per_atom": 0.91, "unenhanced_sommerfeld_coefficient_mJ_per_K2_per_mol_of_atoms": 2.15, "density_g_per_cm3": 6.67, "volume_Å3_per_atom": 26.75, "magnetic_order": "ferromagnetic", "kind_of_order_is_decided_in_this_method": false, "net_moment_μB_per_formula_unit": 0.38, "dimensions_of_bonding": 3, "is_polar": false, "nearest_neighbours_Å": {"La–Zn": 3.24, "La–Ag": 3.31}, "neighbours": {"La1": "4 Zn at 3.25 Å, 4 Ag at 3.31 Å and 6 La (1 at 3.70, 4 at 3.77 and 1 at 3.93 Å)", "La2": "8 Zn (4 at 3.24 and 4 at 3.25 Å) and 6 La (1 at 3.70, 1 at 3.72 and 4 at 3.77 Å)", "Ag": "8 La at 3.31 Å and 4 Ag at 3.77 Å", "Zn1": "8 La at 3.25 Å", "Zn2": "8 La (4 at 3.24 and 4 at 3.25 Å)"}, "shortest_distances_of_other_pairs_Å": {"Zn–Zn": 3.71, "Ag–Zn": 3.82}, "lowest_mixture_of_other_formulas": [{"formula": "La5AgZn4", "space_group": "P4/mmm", "share_of_atoms": 0.625, "formation_energy_eV_per_atom": -0.319, "structure_is_from": "Alexandria"}, {"formula": "La3AgZn2", "space_group": "P4/mmm", "share_of_atoms": 0.375, "formation_energy_eV_per_atom": -0.312, "structure_is_from": "Alexandria"}], "energy_above_that_mixture_meV_per_atom": 0}, "notes_on_the_results": {"notes": ["The relaxed crystal is itself among the listed phases, one from Alexandria.", "The magnetic order is undecided, since the lowest states are too close to rank with confidence. DFT often gives a metal weak moments that the real one lacks, so this one's may not be real."]}, "run_times": {"relaxation_and_ground_state": ["The learned potential PET-MAD, first guess at the structure, which DFT may not use (8 atoms): 12 s on 4 vCPUs (Intel Xeon).", "r²SCAN single point, 12 runs: from 9 s (8 atoms, 196 k-points, light settings) to 75 s (16 atoms, 100 k-points, spin-polarised, light settings) on 4 vCPUs (AMD EPYC), summing to 6.4 min.", "r²SCAN relaxation, 2 runs (8 atoms, 4 steps): 14 s (400 k-points) and 16 s (196 k-points, spin-polarised) on 16 vCPUs (AMD EPYC).", "r²SCAN single point with band energies (8 atoms, 400 k-points, bands at 123 k-points, spin-polarised): 28 s on 16 vCPUs (AMD EPYC).", "Together these used 42 vCPU-minutes."]}}